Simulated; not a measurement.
{"title": "Diffusion of Ca through Ru₂Al₃, by Ru vacancies", "series": ["Ca in intermetallic compounds, on a host atom's site", "Guests in Ru₂Al₃, on the Ru site"], "method": "Plane-wave PAW DFT in our DFT code, in a neutral periodic cell of the ideal crystal, of fixed size, at 0 K, with no zero-point energy or spin–orbit coupling. The learned potential PET-MAD-S 1.6 proposed starting structures, and gives none of the values. r²SCAN relaxed them with quicker settings: a 2×2×2 k-mesh, a smearing of 0.2 eV, coarser grids, larger cores for a host's late metals, and plane waves that fade out around 390 eV. r²SCAN's energies are single points at those structures, on a 5×5×5 mesh (interpolated from a coarser one) with that cutoff at 450 eV and a search for lower electronic and magnetic states, and are extrapolated from a smearing of 0.1 eV to none. PBEsol, RPBE and optB86b-vdW gave single points on the coarse mesh, with spin only where r²SCAN has moments and with those structures stretched to each one's own lattice, and take r²SCAN's correction for the mesh.", "search": "The potential found 12 forms and tried 45 paths between them. r²SCAN then made 10 relaxations, screened the saddles that could matter by single points, and made 4 climbing-image elastic bands, from bent starts. No saddle's vibrations were calculated. The search allows one vacancy, within 5.5 Å of the guest, and at most one host atom on a wrong site, so it leaves out clusters of vacancies. This is diffusion through the perfect lattice, while in a real film grain boundaries are often much faster.", "definitions": "The migration barrier is the highest saddle of the lowest path found on which the guest can travel without end, over the defect's lowest form. The pair has to travel as a whole, so the vacancy must also get round the guest, or leave it and come back. A binding energy is positive where the two attract. The activation energies are the highest saddle over the lone guest on its site, with and without the cost of making the vacancy, and hold at low temperature while few guests are paired. But where a vacancy costs less than the binding energy, most guests on these sites are paired in equilibrium, so the one with equilibrium vacancies counts from the pair, and equals the migration barrier. Clusters aren't allowed for. A guest that prefers another sort of site has to pay that difference too. A removed host atom goes to a reservoir at either of two limits. Each is where the host meets that pure element (hexagonal close-packed Ru; face-centred cubic Al) or, if that comes first, where the other element's vacancies cost nothing. Each method has its own limits, which are named as in r²SCAN. These are outer bounds, which ignore antisites, the host's other compounds and any that the guest would form. A relaxation volume is by how much the defect would swell the crystal at a fixed shape (which the bulk modulus also assumes), and directions are on the conventional cell's three axes.", "known_errors": "Against measurements, the main method's activation energies with equilibrium vacancies, taken at a pure element's chemical potential or midway between the two and not at these records' narrower limits, were 51% off on average (2.25 eV, and at worst 101% too high, for Mo in MoSi₂) for 10 cases in TiC, ZrC, NbC, NiAl, MoSi₂, TiSi₂, CoSi₂ and TiN, and 9 were too high. That misses our mark for the values. The other functionals erred alike. The cell's size and the search's limits explain a part. The rest, which wasn't tested, is probably that real samples are off stoichiometry, and diffuse by clusters of defects or along boundaries. So diffusion in a real film may be many decades faster. The barrier wasn't checked apart from the other terms. In tests, a final mesh 1.6 times as dense moved 9 barriers by 0.01 eV on average (0.4% of their size, and 0.03 eV at most), and 21 vacancies' formation energies by 0.03 eV on average (1.4% of their size, and 0.13 eV at most). Cells of twice the size moved 14 barriers by 0.09 eV on average (3.0% of their size, and 0.39 eV at most), and 12 vacancies' formation energies by 0.07 eV on average (2.3% of their size, and 0.29 eV at most). VASP in our DFT code's place moved 7 barriers by 0.01 eV on average (0.3% of their size, and 0.02 eV at most), and 4 vacancies' formation energies by 0.01 eV on average (0.3% of their size, and 0.02 eV at most). The search can miss a lower path or form. Of 53 routes that a test searched again, twice as hard and with other potentials, 4 ended with a saddle or a resting form over 0.1 eV lower, and 2 with one that much higher, by up to 23% of the barrier. Binding energies are less sure in proportion. The denser mesh moved 7 of them by 0.03 eV on average (9% of their size, and 0.06 eV at most), and the larger cells moved 10 by 0.04 eV (10%, and 0.14 eV at most).", "host": {"name": "Ru₂Al₃", "structure": "Os₂Al₃ type", "space_group": "I4/mmm (139)", "r²SCAN lattice constants, Å": [3.077, 3.077, 14.287], "r²SCAN bulk modulus, GPa": 194, "supercell": "125 sites, at least 13.01 Å from their images", "formation energy, eV per atom": {"r²SCAN": -0.77, "PBEsol": -0.67, "RPBE": -0.67, "optB86b-vdW": -0.67}, "r²SCAN mean Bader charges, e": {"Ru": -2.96, "Al": 1.98}, "r²SCAN chemical potentials, in eV from the pure elements'": {"Ru-rich": {"Ru": 0.0, "Al": -1.28}, "Al-rich": {"Ru": -1.91, "Al": 0.0}}}, "values": {"migration barrier, eV": {"r²SCAN": 3.77, "PBEsol": 3.67, "RPBE": 3.43, "optB86b-vdW": 3.53}, "vacancy's formation energy, eV": {"against pure Ru": {"r²SCAN": 2.63, "PBEsol": 2.42, "RPBE": 2.33, "optB86b-vdW": 2.38}, "Ru-rich": {"r²SCAN": 2.63, "PBEsol": 2.42, "RPBE": 2.33, "optB86b-vdW": 2.38}, "Al-rich": {"r²SCAN": 0.71, "PBEsol": 0.74, "RPBE": 0.64, "optB86b-vdW": 0.71}}, "activation energy with equilibrium vacancies, eV": {"Ru-rich": {"r²SCAN": 4.96, "PBEsol": 4.78, "RPBE": 4.44, "optB86b-vdW": 4.61}, "Al-rich": {"r²SCAN": 3.77, "PBEsol": 3.67, "RPBE": 3.43, "optB86b-vdW": 3.53}}, "binding energy of the lowest pair, eV": {"r²SCAN": 1.44, "PBEsol": 1.31, "RPBE": 1.31, "optB86b-vdW": 1.29}, "activation energy at a fixed concentration of vacancies, eV": {"r²SCAN": 2.33, "PBEsol": 2.36, "RPBE": 2.11, "optB86b-vdW": 2.23}, "r²SCAN binding energy of a pair 5.3 Å apart, partly with the quicker settings, eV": 0.07, "the path's highest hop that moves the guest": {"in which": "an atom of Ru moves 3.09 Å and the guest moves 1.22 Å", "its top over the lowest pair, eV": {"r²SCAN": 3.77, "PBEsol": 3.67, "RPBE": 3.43, "optB86b-vdW": 3.53}}, "directions": "That barrier is for travel within the (0 0 1) plane or any equivalent. A vacancy that goes further than 5.5 Å from the guest wasn't tried, and might open more directions at that barrier.", "migration barrier in all three dimensions (an upper bound), eV": {"r²SCAN": 9.16, "PBEsol": 8.91, "RPBE": 8.56, "optB86b-vdW": 8.73}, "agreement": "r²SCAN, PBEsol, RPBE and optB86b-vdW put the migration barrier from 3.43 to 3.77 eV, a spread of 9% of r²SCAN's value."}, "rates": {"about": "Each is log₁₀ of a rate in s⁻¹, as ν exp(−E/kT) with that functional's energy. ν is 4.2 THz, the frequency in a sine-shaped well of the limiting hop's r²SCAN height, length and mass. That leaves out the entropy and the number of equivalent hops, which can add two or more decades, and an error of 0.1 eV is 0.75 decades at 400 °C.", "one pair's passages over the highest saddle": {"100 °C": {"r²SCAN": -38.3, "PBEsol": -37.0, "RPBE": -33.7, "optB86b-vdW": -35.0}, "400 °C": {"r²SCAN": -15.6, "PBEsol": -14.9, "RPBE": -13.0, "optB86b-vdW": -13.8}, "800 °C": {"r²SCAN": -5.1, "PBEsol": -4.6, "RPBE": -3.5, "optB86b-vdW": -3.9}}}, "the lowest form, in r²SCAN": {"form": "The guest lies off the sites, 1.51 Å from the nearest. Empty sites: Ru (1.5 Å from the guest), Ru (1.5 Å from the guest).", "guest's nearest atoms' distances, Å": {"Al": [2.64, 2.64, 2.64, 2.64, 3.38, 3.38, 3.38, 3.38, 3.38, 3.38, 3.38, 3.38], "Ru": [3.4, 3.4, 3.4, 3.4, 3.4, 3.4, 3.4, 3.4]}, "guest's moment, μB": 0.0, "relaxation volume, Å³": 12.4, "atoms around the guest (x y z from it, Å)": "Al 1.87 1.87 -0.01; Al -1.87 -1.87 -0.01; Al -1.87 1.87 -0.01; Al 1.87 -1.87 -0.01; Al 1.47 -1.47 2.66; Al -1.47 1.47 2.66; Al 1.47 1.47 2.66; Al -1.47 -1.47 2.66; Al 1.47 1.47 -2.67; Al -1.47 1.47 -2.67; Al -1.47 -1.47 -2.67; Al 1.47 -1.47 -2.67; Ru -3.07 0.00 1.45; Ru 0.00 3.07 1.45; Ru 0.00 -3.07 1.45; Ru 3.07 0.00 1.45; Ru 0.00 3.07 -1.46; Ru 0.00 -3.07 -1.46; Ru 3.07 0.00 -1.46; Ru -3.07 0.00 -1.46"}, "the highest saddle, in r²SCAN": {"on a hop in which": "an atom of Ru moves 3.09 Å and the guest moves 1.22 Å", "guest's nearest atoms' distances, Å": {"Al": [2.7, 2.7, 2.71, 2.71, 2.88, 2.88, 2.9, 2.9], "Ru": [2.85, 3.08, 3.1, 3.15, 3.15]}, "guest's Bader charge, e": 1.13, "guest's Bader volume, Å³": 11.4, "guest's moment, μB": 0.0, "relaxation volume, Å³": 18.6, "atoms around the guest (x y z from it, Å)": "Al 1.82 1.76 -0.95; Al -1.82 1.76 -0.95; Al -1.88 -1.74 -0.89; Al 1.88 -1.75 -0.89; Ru 0.00 -1.36 -2.51; Al -1.55 1.54 1.88; Al 1.55 1.54 1.88; Al 1.56 -1.56 1.87; Al -1.56 -1.56 1.87; Ru 0.00 3.03 0.55; Ru 0.00 -3.06 0.51; Ru 3.09 0.00 0.60; Ru -3.09 0.00 0.60"}, "path": {"about": "Energies here are r²SCAN's with the quicker settings, over form A, which is the lowest with the final ones. These hops can be repeated without end, and each round advances the guest by 3.08 Å along [0 1 0] on average.", "forms": {"A": {"energy, eV": 0.0, "form": "The guest lies off the sites, 1.51 Å from the nearest. Empty sites: Ru (1.5 Å from the guest), Ru (1.5 Å from the guest)."}, "B": {"energy, eV": 1.54, "form": "The guest is on a site of Ru, 0.29 Å from its centre. Empty site: Ru (4.1 Å from the guest)."}, "C": {"energy, eV": 1.13, "form": "The guest is on a site of Ru, 0.32 Å from its centre. Empty site: Ru (3.0 Å from the guest)."}}, "hops": [{"from": "A", "to": "B", "in which": "an atom of Ru moves 3.09 Å and the guest moves 1.22 Å", "top, eV": 3.7}, {"from": "B", "to": "C", "in which": "an atom of Ru moves 2.97 Å", "top, eV": 3.55}, {"from": "C", "to": "C", "in which": "the guest moves 2.92 Å", "top, eV": 2.24}, {"from": "C", "to": "B", "in which": "an atom of Ru moves 2.97 Å", "top, eV": 3.55}, {"from": "B", "to": "A", "in which": "an atom of Ru moves 3.09 Å and the guest moves 1.22 Å", "top, eV": 3.7}]}, "run_times": ["r²SCAN relaxation of the perfect supercell, in our DFT code (125 atoms): 48 s on 16 vCPUs (AMD EPYC).", "r²SCAN single points at the full cutoff, on the fine mesh with a search for lower electronic states, and on the coarse mesh, in our DFT code, 7 runs (124 to 125 atoms): 29 to 66 s each on one H100.", "single points in PBEsol, RPBE, optB86b-vdW, in our DFT code, 4 runs (124 to 125 atoms): 10 to 30 s each on one H100.", "relaxations of a reference crystal or molecule in each functional, in our DFT code, 8 runs (1 to 5 atoms): 5 to 53 s each on 8 vCPUs (AMD EPYC, Intel Xeon 6975P-C).", "a search for forms and paths with the learned potential PET-MAD-S 1.6, which only proposes structures (124 atoms): 962 s on 8 vCPUs (Intel Xeon).", "a stretch of the search for the lowest path, which is many r²SCAN relaxations and elastic bands, in our DFT code (124 atoms): 92 s on one H100.", "a search for single sites' forms with the learned potential PET-MAD-S 1.6, which only proposes structures, 2 runs (124 to 125 atoms): 80 to 248 s each on 4 vCPUs (AMD EPYC, Intel Xeon).", "r²SCAN relaxations of one site, in our DFT code, 2 runs (124 to 125 atoms): 68 to 99 s each on 8 vCPUs (AMD EPYC, AMD EPYC 9755)."]}